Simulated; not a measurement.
{"formula": "CrV16O41", "space_group": "Pmm2", "property": "band gap", "method": {"name": "HSE06, without phonons or spin–orbit coupling", "program": "dft", "known_error": "In our tests on 44 magnetic insulators of 3d metals, HSE06 missed the measured gap, mostly an edge of absorption, by 0.7 eV on average, and was usually too wide."}, "notes": ["Whether the gap is direct is left open, since the calculated cell is nearly 4 copies of a smaller one, whose bands it folds together.", "HSE06 can hold up moments and open a false gap in a compound that is really a metal, as many with one d electron or a mixed valence are.", "The remaining notes are on the crystal's structure and ground state.", "r²SCAN+U+rVV10 can choose the wrong magnetic order, or give one to a crystal that really has none."], "caution": "Some of these results are doubtful; see the notes after them.", "structure": {"cell": {"a": 11.517, "b": 14.336, "c": 4.299}, "sites": [["Cr", "1a", 0, 0, -0.0038], ["V", "2e", 0.3508, 0, 0.0195], ["V", "2f", 0.3524, 0.5, 0.0152], ["V", "4i", 0.1494, 0.3769, 0.2451], ["V", "4i", 0.1581, 0.1319, 0.2745], ["V", "4i", 0.3519, 0.2522, 0.0266], ["O", "1a", 0, 0, 0.635], ["O", "1c", 0.5, 0, 0.109], ["O", "1d", 0.5, 0.5, 0.1266], ["O", "2e", 0.1588, 0, 0.1365], ["O", "2e", 0.3475, 0, 0.6525], ["O", "2f", 0.1841, 0.5, 0.1327], ["O", "2f", 0.3548, 0.5, 0.6489], ["O", "2g", 0, 0.1212, 0.1496], ["O", "2g", 0, 0.3768, 0.1428], ["O", "2h", 0.5, 0.2465, 0.1397], ["O", "4i", 0.1486, 0.3777, 0.6119], ["O", "4i", 0.1559, 0.1372, 0.6417], ["O", "4i", 0.1842, 0.255, 0.1409], ["O", "4i", 0.3189, 0.1222, 0.1336], ["O", "4i", 0.323, 0.3759, 0.1267], ["O", "4i", 0.3563, 0.2511, 0.6607]], "relaxed_in": "r²SCAN+U+rVV10 (U = 1 eV on Cr and 1 eV on V)", "starting_structure": "a calculated one from the Materials Project"}, "values": {"band_gap_eV": 0.53, "gap_type": null, "least_direct_gap_eV": null, "sizes_of_the_largest_moments_within_atomic_spheres_μB": {"Cr": 1.03, "V": 0.51, "O": 0.16}}, "ground_state": {"method": "r²SCAN+U+rVV10", "program": "dft", "energy_above_hull_meV_per_atom": 62, "band_gap_eV": 0.15, "magnetic_order": "ferromagnetic", "kind_of_order_is_decided_in_this_method": false}, "notes_on_the_results": {"notes": ["Those differ slightly, which adds to the error of any difference between the runs, and can by itself fail a check.", "The remaining notes are on the crystal's structure and ground state.", "The magnetic order is undecided, since the lowest states are too close to rank with confidence."]}, "run_times": {"this_property": ["HSE06 single point with band energies, 3 runs (58 atoms, 12 k-points, bands at 4 k-points, spin-polarised): 3.0 to 3.4 min each on 32 vCPUs (Intel Xeon), summing to 9.4 min.", "PBEsol+U single point (58 atoms, 4 k-points, spin-polarised): 37 s on 4 vCPUs (Intel Xeon).", "PBEsol+U search for the lowest filling of the orbitals (58 atoms, 4 k-points, spin-polarised, light settings): 4.5 min on 16 vCPUs (Intel Xeon).", "PBEsol+U single point (58 atoms, 4 k-points, spin-polarised): 1.8 min on 4 vCPUs (Intel Xeon).", "Together these used 6.4 vCPU-hours."]}}